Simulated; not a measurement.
{"formula": "CrSnMoO6", "space_group": "P4_2nm", "property": "band gap", "method": {"name": "HSE06, without phonons or spin–orbit coupling", "program": "dft", "known_error": "In our tests on 44 magnetic insulators of 3d metals, HSE06 missed the measured gap, mostly an edge of absorption, by 0.7 eV on average, and was usually too wide."}, "notes": ["Those differ slightly, which adds to the error of any difference between the runs, and can by itself fail a check.", "The least direct gap is taken within one spin.", "HSE06's band edges were sought on its k-mesh, at points where the ground state's bands lie at or near their edges, and where its own levels pointed to a narrower gap. So a place that symmetry doesn't fix is usually taken from those bands, and is only rough.", "Spin–orbit coupling, which is left out, may change this gap.", "An atomic sphere holds only a third to three quarters of a 4d or 5d ion's spin.", "Coordinates of k are in the reciprocal axes of the conventional cell.", "The remaining notes are on the crystal's structure and ground state.", "The gap in r²SCAN+U may be too narrow, but a U on Mo or W can also open a gap in a crystal that is really a metal.", "r²SCAN+U can choose the wrong magnetic order, or give one to a crystal that really has none."], "caution": "Some of these results are doubtful; see the notes after them.", "values": {"band_gap_eV": 1.86, "gap_type": "indirect, but nearly direct", "valence_top_at": "A", "conduction_bottom_at": "near k = (0.43, 0.43, 0)", "least_direct_gap_eV": 1.89, "least_direct_gap_at": "near k = (0.5, 0.42, 0.5)", "band_gap_with_spin_orbit_eV": null, "sizes_of_the_largest_moments_within_atomic_spheres_μB": {"Cr": 2.47, "Mo": 0.58}}, "structure": {"cell": {"a": 4.62, "c": 9.352}, "sites": [["Cr", "2a", 0, 0, 0], ["Sn", "2a", 0, 0, 0.3334], ["Mo", "2a", 0, 0, 0.6665], ["O", "4c", 0.1878, 0.1878, 0.8334], ["O", "4c", 0.1976, 0.1976, 0.5047], ["O", "4c", 0.2024, 0.2024, 0.1626]], "relaxed_in": "r²SCAN+U (U = 1 eV on Cr and 2.7 eV on Mo)", "starting_structure": "a calculated one from the Alexandria database"}, "ground_state": {"method": "r²SCAN+U", "program": "dft", "energy_above_hull_meV_per_atom": 15, "band_gap_eV": 1.45, "band_gap_with_spin_orbit_eV": 1.44, "magnetic_order": "ferromagnetic"}, "notes_on_the_results": {"notes": ["Both edges belong to the majority spin.", "HSE06 can hold up moments and open a false gap in a compound of a 4d or 5d metal that is really a metal, as many ruthenates and molybdates are.", "HSE06 with spin–orbit coupling isn't set up here for magnets. The change that the coupling makes in r²SCAN+U would leave a gap of 1.86 eV, but what it does to this partly filled shell there needn't hold in HSE06.", "The remaining notes are on the crystal's structure and ground state.", "The gap depends on the magnetic order: on the k-points of the final runs in r²SCAN+U, an order with opposed spins at +1.6 meV per Cr or Mo atom has a gap about 0.4 eV wider than the given order's."]}, "run_times": {"this_property": ["HSE06 single point with band energies (18 atoms, 75 k-points, bands at 10 k-points, spin-polarised): 98 s on 16 vCPUs (AMD EPYC).", "PBEsol+U single point, 2 runs (18 atoms, 16 k-points, spin-polarised): 9 s each on 4 vCPUs (AMD EPYC).", "PBEsol+U search for the lowest filling of the orbitals (18 atoms, 16 k-points, spin-polarised, light settings): 29 s on 4 vCPUs (AMD EPYC).", "HSE06 single point with band energies (18 atoms, 75 k-points, bands at 10 k-points, spin-polarised): 5.4 min on 16 vCPUs (AMD EPYC).", "Together these used 1.9 vCPU-hours."]}}